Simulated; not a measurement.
{"series": "Capture at the (+1/0) level of Pd_Si in silicon, alone and with a neighbouring defect", "what_changes": "the neighbour", "about": "These values are gathered from the members' own records, and the series may have further members that aren't given here. A pair of members is compared in the methods that have both. The methods disagree on it if two put it in opposite orders, each by more than any stated margin, and it's otherwise too close to tell if one is within that margin. Signs are counted likewise. A percentage is null where the mean size is within the margin. Agreement between methods doesn't show that they're right.", "quantities": [{"quantity": "the level above the valence band, in eV", "methods_and_checks": ["DFT, in supercells of 120 to 224 sites, with the screened hybrid HSE06, r²SCAN with 1/ε∞ of exact exchange (DD-r²SCAN), the middle-range hybrid HISS and plain r²SCAN. Each has its own band edges and its own curves, along the line between the two charges' minima. A small v is a vacancy. HSE06's levels passed their lab check, missing 55 measured ones, mostly in Si, Ge and GaN, by 0.13 eV on average (10% of the gap), while HISS's and r²SCAN's failed it. HSE06's differences within a host missed by 0.14 eV, nearly their own mean size, its only three in oxides were about 0.4 eV too shallow, and no gate oxide or silicon nitride was checked."], "members": [{"member": "Pd_Si", "note": "Its own record has further notes.", "HSE06": 0.33, "DD-r²SCAN": 0.35, "HISS": 0.48, "r²SCAN": 0.2}, {"member": "Pd_Si–H_i", "note": "Its own record has further notes.", "HSE06": 0.44, "DD-r²SCAN": 0.41, "HISS": 0.57, "r²SCAN": 0.27}], "agreement": {"margin": 0.03, "all methods": {"on_each_member's_sign": {"agree": 2, "disagree": 0}, "on_each_pair's_order": {"agree": 1, "disagree": 0}}, "DD-r²SCAN against HSE06": {"on_each_member's_sign": {"agree": 2, "disagree": 0}, "on_each_pair's_order": {"agree": 1, "disagree": 0}, "mean_difference": -0.005, "mean_absolute_difference_as_percent_of_the_mean_size": 6.5, "mean_absolute_difference_in_changes_between_members_as_percent_of_their_mean_size": 45.5}, "HISS against HSE06": {"on_each_member's_sign": {"agree": 2, "disagree": 0}, "on_each_pair's_order": {"agree": 1, "disagree": 0}, "mean_difference": 0.14, "mean_absolute_difference_as_percent_of_the_mean_size": 36.4, "mean_absolute_difference_in_changes_between_members_as_percent_of_their_mean_size": 18.2}, "r²SCAN against HSE06": {"on_each_member's_sign": {"agree": 2, "disagree": 0}, "on_each_pair's_order": {"agree": 1, "disagree": 0}, "mean_absolute_difference_as_percent_of_the_mean_size": 39.0, "mean_absolute_difference_in_changes_between_members_as_percent_of_their_mean_size": 36.4}}}, {"quantity": "the mean of the two charges' relaxation energies, in eV", "methods_and_checks": ["DFT, in supercells of 120 to 224 sites, with the screened hybrid HSE06, r²SCAN with 1/ε∞ of exact exchange (DD-r²SCAN), the middle-range hybrid HISS and plain r²SCAN. Each has its own band edges and its own curves, along the line between the two charges' minima. A small v is a vacancy. These missed their lab check: 20 in HSE06, mostly in GaN, were too large by 0.17 eV on average (53% of their mean), as an offset and not a factor, though changes within a host were good to 28%."], "members": [{"member": "Pd_Si", "note": "Its own record has further notes.", "HSE06": 0.18, "HISS": 0.21, "r²SCAN": 0.14}, {"member": "Pd_Si–H_i", "note": "Its own record has further notes.", "HSE06": 0.12, "DD-r²SCAN": 0.12, "HISS": 0.13, "r²SCAN": 0.1}]}, {"quantity": "the classical barrier to capturing a hole, in eV, where the level is in the gap and the curves give one under 2.5", "methods_and_checks": ["DFT, in supercells of 120 to 224 sites, with the screened hybrid HSE06, r²SCAN with 1/ε∞ of exact exchange (DD-r²SCAN), the middle-range hybrid HISS and plain r²SCAN. Each has its own band edges and its own curves, along the line between the two charges' minima. A small v is a vacancy. These missed their lab check: half of 16 in HSE06 were 0.12 to 2.3 eV where the measured activation energy is under 0.09, so a high one doesn't show that the real capture is slow."], "members": [{"member": "Pd_Si", "note": "Its own record has further notes. HSE06's, DD-r²SCAN's and r²SCAN's rest on an extended curve.", "HSE06": 0.06, "DD-r²SCAN": 0.09, "r²SCAN": 0.03}, {"member": "Pd_Si–H_i", "note": "Its own record has further notes. HSE06's is not found, as the level stops moving."}]}]}